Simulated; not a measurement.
{"formula": "Mg5ZrAu4", "space_group": "P4/mmm", "property": "relaxed structure and formation energy", "method": {"name": "r²SCAN", "program": "dft", "known_error": "On alloys and other crystals with few anions or none in our tests, it missed measured formation enthalpies by 0.05 eV per atom and volumes by 1.5% on average. Its competing phases and elements may have used any of our builds. Put on one zero, their energies agreed within 0.13 meV per atom in nine of ten, but about one magnetic run in fifty ended in another state."}, "notes": ["A learned potential took the relaxation's first steps, and DFT finished it. No distortion of lower symmetry was looked for, except any that an order of spins or orbitals brings, so the crystal may be unstable against one.", "The values with spin–orbit coupling rest on a further run, with no atom moved and the spins started along c. All the others leave it out.", "The hull is built from a list of measured and predicted phases of these elements, in the same method. Most of those were relaxed by a learned potential and then loosely by DFT, which in a few left the potential's cell as it was.", "In our tests the cohesive energies of 22 transition metals missed by 0.4 eV per atom on average, and a compound carries its elements' errors in proportion.", "The states at the Fermi level are averaged over about 0.1 eV.", "A label such as Mg1 counts that element's sites, in the structure's order.", "The formation energy is relative to hcp Mg, ω-Zr (lower in r²SCAN than its usual form) and fcc Au.", "Our list of phases has no other structure of this formula, so none was compared.", "r²SCAN can give a metal moments that are too large, or that the real one lacks, and can choose the wrong order."], "caution": "Some of these results are doubtful; see the notes after them.", "structure": {"cell": {"a": 3.21, "c": 17.967}, "sites": [["Mg", "1a", 0, 0, 0], ["Mg", "2g", 0, 0, 0.1878], ["Mg", "2g", 0, 0, 0.3737], ["Zr", "1d", 0.5, 0.5, 0.5], ["Au", "2h", 0.5, 0.5, 0.0936], ["Au", "2h", 0.5, 0.5, 0.2825]], "relaxed_in": "r²SCAN", "before_relaxation": {"source": "a calculated one from the Alexandria database", "space_group": "P4/mmm", "cell": {"a": 3.287, "c": 17.533}, "sites": [["Mg", "1a", 0, 0, 0], ["Mg", "2g", 0, 0, 0.1892], ["Mg", "2g", 0, 0, 0.3766], ["Zr", "1d", 0.5, 0.5, 0.5], ["Au", "2h", 0.5, 0.5, 0.0948], ["Au", "2h", 0.5, 0.5, 0.2851]]}}, "values": {"formation_energy_eV_per_atom": -0.472, "energy_above_hull_meV_per_atom": 93, "cohesive_energy_eV_per_atom": 3.27, "band_gap_eV": 0.0, "states_at_fermi_level_per_eV_per_atom": 0.4, "unenhanced_sommerfeld_coefficient_mJ_per_K2_per_mol_of_atoms": 0.94, "density_g_per_cm3": 8.97, "volume_Å3_per_atom": 18.52, "magnetic_order": "antiferromagnetic", "kind_of_order_is_decided_in_this_method": false, "net_moment_μB_per_formula_unit": 0.0, "formation_energy_with_spin_orbit_eV_per_atom": -0.479, "band_gap_with_spin_orbit_eV": 0.0, "states_at_fermi_level_with_spin_orbit_per_eV_per_atom": 0.4, "dimensions_of_bonding": 3, "is_polar": false, "nearest_neighbours_Å": {"Mg–Au": 2.8, "Mg–Zr": 3.21}, "neighbours": {"Mg1": "8 Au at 2.83 Å and 4 Mg at 3.21 Å", "Mg2": "8 Au (4 at 2.83 and 4 at 2.84 Å) and 4 Mg at 3.21 Å", "Mg3": "4 Au at 2.80 Å, 4 Zr at 3.21 Å and 4 Mg at 3.21 Å", "Zr": "8 Mg at 3.21 Å and 4 Zr at 3.21 Å [cuboctahedron]", "Au1": "8 Mg at 2.83 Å and 4 Au at 3.21 Å", "Au2": "8 Mg (4 at 2.80 and 4 at 2.84 Å) and 4 Au at 3.21 Å"}, "shortest_distances_of_other_pairs_Å": {"Zr–Au": 3.91}, "lowest_mixture_of_other_formulas": [{"formula": "Mg2Au", "space_group": "Pnma", "share_of_atoms": 0.6, "formation_energy_eV_per_atom": -0.512}, {"formula": "MgZrAu2", "space_group": "Fm-3m", "share_of_atoms": 0.4, "formation_energy_eV_per_atom": -0.644, "structure_is_from": "the Materials Project"}], "energy_above_that_mixture_meV_per_atom": 93}, "notes_on_the_results": {"notes": ["The magnetic order is undecided, since the lowest states are too close to rank with confidence.", "In its magnetic order, a distortion strains the crystal by up to 0.2% and shifts atoms by up to 0.03 Å, which is averaged out in the structure that is given."]}, "run_times": {"relaxation_and_ground_state": ["The learned potential PET-MAD, first guess at the structure, which DFT may not use (10 atoms): 15 s on 4 vCPUs (Intel Xeon).", "r²SCAN single point, 6 runs (10 atoms): from 8 s (162 k-points, light settings) to 32 s (256 k-points, spin-polarised, light settings) on 4 vCPUs, summing to 1.9 min.", "r²SCAN single point, 13 runs (spin-polarised): from 8 s (10 atoms, 484 k-points, light settings) to 99 s (40 atoms, 128 k-points) on 16 vCPUs, summing to 9.2 min.", "r²SCAN relaxation, 4 runs (spin-polarised, 5 steps): from 40 s (10 atoms, 256 k-points) to 2.5 min (40 atoms, 128 k-points) on 16 vCPUs, summing to 5.4 min.", "r²SCAN single point (20 atoms, 98 k-points, spin-polarised, light settings): 21 s on 16 vCPUs (AMD EPYC).", "r²SCAN single point (20 atoms, 81 k-points, spin-polarised, light settings): 61 s on 4 vCPUs (Intel Xeon).", "r²SCAN single point with band energies (40 atoms, 128 k-points, bands at 84 k-points, spin-polarised): 1.9 min on 16 vCPUs (AMD EPYC).", "r²SCAN single point with density of states (40 atoms, 36 k-points, 288-point k-mesh for the density of states, spin-polarised): 82 s on 16 vCPUs (AMD EPYC).", "r²SCAN+SOC single point with density of states (40 atoms, 36 k-points, 288-point k-mesh for the density of states): 9.8 min on 16 vCPUs (Intel Xeon).", "Together these used 7.7 vCPU-hours."]}}